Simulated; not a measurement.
{"formula": "Sc2IrPtIn4", "space_group": "Amm2", "property": "orbital make-up of the electronic states", "method": {"name": "r²SCAN, with Löwdin's projections of the states", "program": "our DFT code", "known_error": "In our tests on 61 crystals, our DFT code and VASP agreed within 0.05 eV on a centre and 1 point on a share nine times in ten, but another choice of orbitals often changes a share by 10 to 60% of itself, and typically moves a centre by 0.1 eV, or by 0.3 for an early metal's d and 0.7 for a metal's p."}, "notes": ["Our DFT code projects the states on free atoms' orbitals, made orthogonal by Löwdin's method, and our own script averages over energy, so counts and shares are approximate.", "A shell's centre is the mean energy of the middle 80% of its filled states, over all its element's atoms, and its marks are the means around their 10% and 90% points. Its count includes its share of the bonds, so a formally empty shell has one too.", "Energies are from the Fermi level, and states are counted down to −12 eV, or −17 for Sc 3d, In 5s and In 5p. A shell may have gaps between its marks, so its centre is a mean and needn't be a level. Weight in a distant band can pull a mark far out, and the centre too.", "Densities of states are of both spins, and are converged to about 5%, except beside narrow peaks and in dips. Those at the Fermi level are averaged over about 0.1 eV, so beside a steep edge they take in its tail.", "The rest of the states lies in shells that aren't named, such as most elements' outer s, or in no orbital, as between the atoms. Most metals' empty p shells aren't projected on, so their neighbours' counts and shares take in part of that weight.", "The d shell of Sc is wide enough to take in part of the neighbours' states, so its weight in the filled states and at the Fermi level can be too high.", "These states are calculated without spin–orbit coupling, which would split In 5p, Ir 5d and Pt 5d."], "caution": "The crystal's structure or ground state is in some doubt; see the notes after the results.", "values": {"filled_shells": {"Sc 3d": {"electrons_per_atom": 1.7, "centre_eV": -2.19, "lower_mark_eV": -5.3, "upper_mark_eV": -0.3}, "Ir 5d": {"electrons_per_atom": 8.2, "centre_eV": -2.63, "lower_mark_eV": -4.1, "upper_mark_eV": -1.2}, "Pt 5d": {"electrons_per_atom": 9.0, "centre_eV": -3.73, "lower_mark_eV": -5.0, "upper_mark_eV": -2.3}, "In 5s": {"electrons_per_atom": 1.1, "centre_eV": -6.14, "lower_mark_eV": -8.9, "upper_mark_eV": -1.9}, "In 5p": {"electrons_per_atom": 2.3, "centre_eV": -3.36, "lower_mark_eV": -7.3, "upper_mark_eV": -0.6}}, "states_at_the_fermi_level_per_eV_per_atom": 0.43, "mean_states_per_eV_per_atom_in_ranges_from_the_fermi_level": {"−1.5 to 0 eV": 0.5, "−0.3 to 0 eV": 0.48, "0 to 0.3 eV": 0.39, "0 to 1.5 eV": 0.61}, "shares_at_the_fermi_level_percent": {"Sc 3d": 41, "In 5p": 34, "Ir 5d": 8, "In 5s": 4, "Pt 5d": 4, "the rest": 9}, "states_at_the_fermi_level_per_eV_per_atom_of_its_element": {"Sc 3d": 0.71, "Ir 5d": 0.27, "Pt 5d": 0.13, "In 5s": 0.036, "In 5p": 0.29}}, "structure": {"cell": {"a": 8.518, "b": 3.775, "c": 10.22}, "sites": [["Sc", "2a", 0, 0, 0], ["Sc", "2b", 0.5, 0, 0.1347], ["Ir", "2a", 0, 0, 0.3117], ["Pt", "2b", 0.5, 0, 0.8334], ["In", "4c", 0.2026, 0, 0.7098], ["In", "4c", 0.2939, 0, 0.4348]], "relaxed_in": "r²SCAN", "starting_structure": "a calculated one from the Open Quantum Materials Database"}, "ground_state": {"method": "r²SCAN", "program": "our DFT code", "energy_above_hull_meV_per_atom": 38, "magnetic_order": "none"}, "notes_on_the_results": {"notes": ["Within 1.5 eV of the Fermi level the density of states, per eV and atom and averaged over about 0.1 eV, is highest (1.23) at +1.40 eV. Within 1.5 eV of the Fermi level it is lowest (0.26) at +0.50 eV.", "The remaining notes are on the crystal's structure and ground state.", "The crystal's relaxation moved far from the starting structure."]}, "run_times": {"this_property": ["Our DFT code, r²SCAN single point with density of states (8 atoms, 400 k-points, 2,888-point k-mesh for the density of states): 88 s on 16 vCPUs (Intel Xeon)."]}}